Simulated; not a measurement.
{"formula": "FeGe4P4", "space_group": "P1", "property": "elastic stiffness", "method": {"name": "r²SCAN, from the stresses under strains of about 1% with the atoms relaxed, at 0 K", "program": "dft", "known_error": "In our tests of r²SCAN on semiconductors and insulators without moments, the bulk modulus was typically 6% from the measured one (167 crystals), and the shear modulus 4%, mostly too high (57)."}, "notes": ["The constants are the independent ones, in Voigt's notation, with x along a and y in the plane of a and b.", "The first three moduli are a polycrystal's, as Hill's means of Reuss's and Voigt's bounds, and they give the sound speeds and the Debye temperature. The hydrostatic bulk modulus is a single crystal's, in the limit of zero pressure. The minimum conductivity is Cahill's estimate of what vibrations alone would carry in the same solid fully disordered, at high temperature, and isn't the crystal's.", "An elastically stable crystal can still have unstable vibrations.", "The remaining notes are on the crystal's structure and ground state.", "r²SCAN puts the magnetic metals Cr, Fe and Co too low in energy beside many of their compounds, so one that has been made can seem unstable, most of all where that element is among its competing phases."], "structure": {"cell": {"a": 5.015, "b": 5.696, "c": 6.232, "alpha": 85.43, "beta": 68.57, "gamma": 70.45}, "sites": [["Fe", "1a", 0, 0, 0], ["Ge", "1a", 0.2385, 0.3273, 0.4275], ["Ge", "1a", 0.3456, 0.5839, 0.8851], ["Ge", "1a", 0.6757, 0.7654, 0.2153], ["Ge", "1a", 0.8419, 0.963, 0.6921], ["P", "1a", 0.1503, 1.0018, 0.3008], ["P", "1a", 0.3185, 0.2039, 0.7722], ["P", "1a", 0.6429, 0.3807, 0.1135], ["P", "1a", 0.761, 0.6288, 0.5624]], "relaxed_in": "r²SCAN", "starting_structure": "a calculated one from the Alexandria database"}, "values": {"bulk_modulus_GPa": 103, "shear_modulus_GPa": 85.5, "young_modulus_GPa": 201, "poisson_ratio": 0.18, "elastically_stable": true, "elastic_constants_GPa": {"C11": 195, "C12": 50.6, "C13": 66.3, "C22": 217, "C23": 38.8, "C33": 206, "C44": 83.8, "C55": 103, "C66": 100, "C14": -5.4, "C15": 3.6, "C16": 5.9, "C24": 27.3, "C25": -10.5, "C26": -4.1, "C34": -10.9, "C35": 8.2, "C36": 0.9, "C45": 10.4, "C46": -6.5, "C56": 2.0}, "density_g_per_cm3": 5.01, "hydrostatic_bulk_modulus_GPa": 103, "bulk_modulus_bounds_GPa": [103, 103], "shear_modulus_bounds_GPa": [82.7, 88.3], "universal_anisotropy_index": 0.34, "bulk_over_shear_modulus": 1.21, "young_moduli_along_x_y_z_GPa": [166, 189, 179], "linear_compressibilities_along_x_y_z_per_TPa": [3.17, 3.36, 3.17], "longitudinal_sound_speed_km_per_s": 6.59, "transverse_sound_speed_km_per_s": 4.13, "mean_sound_speed_km_per_s": 4.55, "debye_temperature_K": 523, "minimum_lattice_thermal_conductivity_W_per_m_K": 1.2}, "ground_state": {"method": "r²SCAN", "program": "dft", "energy_above_hull_meV_per_atom": 72, "magnetic_order": "none"}, "notes_on_the_results": {"notes": ["The remaining notes are on the crystal's structure and ground state.", "At its size, the gap in r²SCAN is typically 20 to 40% too narrow, by our tests, and can be under half the real one."]}, "run_times": {"this_property": ["r²SCAN relaxation in a fixed cell for the elastic constants, 12 runs (9 atoms, 140 k-points): from 14 s (4 steps) to 21 s (5 steps) on 16 vCPUs, summing to 3.3 min."]}}